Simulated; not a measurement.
{"property": "migration barrier of a dopant or an impurity", "host": "ZnTe", "host_structure": "zinc-blende", "guest": "K", "defect": "interstitial K", "charge": 1, "unpaired_electrons": 0, "choice_of_charge": "Only this charge was tried. It needn't be the stable one at a given Fermi level.", "definition": "The highest point of the lowest path that was found on which the guest can travel without end in at least one direction, counted from the defect's lowest form (a form is a relaxed local minimum), at a fixed charge and spin. As for diffusion in equilibrium, the path needn't pass through that form, though a guest that starts there has to get out of it first. The guest may take a host atom's site while that atom stays beside it (within 3.3 Å for the lowest form, unless the path has a lower one, and about 4.7 Å on the way, or 0.3 Å more in the larger cell). It leaves out the energy to form the defect, and any trapping at others.", "method": "Plane-wave PAW DFT in our DFT code, on the host's r²SCAN lattice, with the supercell fixed and all atoms free. Forms were relaxed from many starts and joined by climbing-image elastic bands, in r²SCAN at 420 eV, in 64 sites with 2×2×2 k-points. The search then went on from its low forms and hops in 128 sites with one mean-value k-point. In all it took 44 relaxations and 19 bands in r²SCAN. r²SCAN's barrier is from single points on the deciding structures, at 520 eV with 2×2×2 k-points. HSE06's adds to each of those the change from r²SCAN to HSE06 in the 64-site cell, where both relaxed the forms and the bands. HSE06 had no search of its own. The barrier has no spin polarisation. Single points at 420 eV, with the searches' k-points, then tested the lowest form and the highest saddle against r²SCAN's triplet and, if that lay under 2.5 eV above, against a start with opposite spins. Warnings about magnetism can come from those. A charged cell has a uniform background, and no correction, which would nearly cancel in a barrier. There is no zero-point, thermal, spin–orbit or added dispersion term.", "known_errors": "Against measured barriers of interstitials, r²SCAN missed 13 in covalent semiconductors, mostly silicon, by 0.11 eV on average (at worst 0.75 too low); 5 of H, Li and He in TiO₂, SnO₂ and In₂O₃ by 0.42 eV on average (at worst 1.15 too low); and 10 loosely measured ones, most in nitrides, by 0.43 eV on average (at worst 1.15 too low). HSE06 did about as well. None was of a halogen or in HfO₂, ZrO₂ or Al₂O₃, and a measured barrier can include trapping or be along a harder direction. The search can miss a lower form or path. A second one, with other random starts and twice the effort, moved 3 of 97 barriers by over 0.1 eV. VASP, on the same structures, came within 0.02 eV of 18 r²SCAN barriers of closed-shell defects in hosts with a gap, on average, and 0.11 at worst.", "doubts": ["Some of these results are doubtful; see the notes after them."], "migration_barrier_eV": {"r2SCAN": 1.11, "HSE06": 1.07}, "r2SCAN_barrier_is_for_travel": "in all three dimensions, to within about 0.05 eV", "directions": {"about": "These are r²SCAN's as relaxed, and those by extent count from form A. Directions and planes are in the conventional cell, and stand for their equivalents, which together may span more dimensions than one path does. All but the lowest had a lighter search, and so are upper bounds.", "r2SCAN_barriers_by_extent_of_travel_eV": {"in all three dimensions": 1.13}}, "path": {"about": "Structures and energies here are r²SCAN's as relaxed, before the final single points, and energies count from form A. A letter stands for all of a form's copies by symmetry, and a hop may be taken either way. Up to five of the lowest forms are listed, with those on the path. Other atoms than those named may lie well off their sites.", "forms": {"A": {"r2SCAN_energy_eV": 0.0, "is": "K between the sites. Nearest to the guest are 4 Zn at 2.90 Å and 6 Te at 3.15 Å."}, "B": {"r2SCAN_energy_eV": 0.77, "is": "K between the sites. Nearest to the guest are 4 Te at 2.90 Å and 6 Zn at 3.18 to 3.19 Å."}}, "hops": [{"hop": 1, "between": ["B", "A"], "largest_moves": "K by 2.6 Å", "r2SCAN_energies_along_it_eV": [0.78, 0.88, 0.99, 1.11, 1.13, 1.02, 0.81, 0.47, 0.26, 0.08, 0.0], "is_the_highest": true}], "a_sequence_of_hops_that_repeats": [1, 1], "at_the_highest_saddle": "Nearest to the guest are 2 Te at 2.94 to 2.99 Å, 1 Zn at 2.94 Å, 3 Zn at 3.20 to 3.52 Å, 1 Te at 3.26 Å and 1 Te at 3.56 Å.", "in_HSE06": "Its value is from another path than this one, which comes close in r²SCAN."}, "r2SCAN_as_relaxed_by_sites_in_the_supercell_eV": {"64": 1.12, "128": 1.13, "64, for the larger cell's form and saddle": 1.17}, "structures": {"about": "The cells are the host's r²SCAN ones. The atoms are those within 4.5 Å of the guest, in Å from it, as r²SCAN relaxed them. The saddle needn't lie beside the lowest form.", "space_group": "F-43m (216)", "conventional_cell_ang": [[6.114, 0.0, 0.0], [0.0, 6.114, 0.0], [0.0, 0.0, 6.114]], "supercell_ang": [[0.0, 12.227, 12.227], [12.227, 0.0, 12.227], [12.227, 12.227, 0.0]], "lowest_form": ["K 0.00 0.00 0.00", "Zn -1.67 1.68 1.68", "Zn -1.67 -1.67 -1.68", "Zn 1.68 1.67 -1.67", "Zn 1.68 -1.67 1.67", "Te 3.15 0.00 0.00", "Te 0.00 0.00 3.15", "Te 0.00 0.00 -3.15", "Te 0.00 -3.15 0.00", "Te 0.00 3.15 0.00", "Te -3.15 0.00 0.00"], "highest_saddle": ["K 0.00 0.00 0.00", "Te 2.29 1.83 -0.12", "Zn -0.72 -1.25 2.56", "Te -1.85 -2.32 0.43", "Zn 0.19 2.91 -1.32", "Te -1.48 1.17 -2.66", "Zn -3.11 -0.44 -1.19", "Zn 3.28 -0.30 -1.24", "Te 1.55 -1.88 -2.59", "Zn 0.03 -3.54 -1.14", "Te -1.47 1.10 3.37", "Zn 0.06 -0.38 -4.20", "Te 1.61 -1.95 3.39", "Zn -3.01 2.66 1.81", "Te -1.43 4.19 0.34"]}, "notes_on_the_results": {"doubts": ["The lowest form's or the saddle's largest moves, in the smaller cell and then in HSE06, add up to over 0.8 Å, so HSE06's value is less sure."]}, "warnings_in_any_run_including_those_set_aside": {"cutoff_below_recommended": "The cutoff of 420 eV is below the recommended 500 eV.", "neb_end_point": "The last end point has a residual force of 0.0567 eV/Å, so the barrier from this end point is underestimated.", "lost_moment": "An atom or the cell lost its initial magnetic moment."}, "run_times": ["a first look at one charge, with several r²SCAN relaxations side by side, in our DFT code (65 atoms): 682 s on 16 vCPUs (AMD EPYC).", "a stretch of the search, which is many r²SCAN relaxations and elastic bands, in our DFT code, 3 runs (65 to 129 atoms): 2,907 to 6,075 s each on 16 vCPUs (AMD EPYC).", "r²SCAN single point, in our DFT code, 2 runs (65 atoms): 76 to 88 s each on 16 vCPUs (AMD EPYC).", "r²SCAN single point, at the higher cutoff and on the finer mesh, in our DFT code, 3 runs (129 atoms): 159 to 238 s each on 16 vCPUs (AMD EPYC).", "relaxations in r²SCAN and then in HSE06, in our DFT code (65 atoms): 391 s on 16 vCPUs (AMD EPYC).", "elastic bands in r²SCAN and then in HSE06, with their ends' relaxations, in our DFT code, 2 runs (65 atoms): 1,319 to 1,504 s each on 32 vCPUs (AMD EPYC).", "HSE06 single point, in our DFT code (65 atoms): 345 s on 16 vCPUs (AMD EPYC).", "r²SCAN single points that test a closed shell against spin-polarised states, in our DFT code (129 atoms): 564 s on 16 vCPUs (AMD EPYC).", "r²SCAN and HSE06 single points that test a closed shell against spin-polarised states, in our DFT code, 2 runs (65 atoms): 2,058 to 2,193 s each on 16 vCPUs (AMD EPYC)."]}